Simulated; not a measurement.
{"material": "amorphous Al₀.₆Sc₀.₄O₁.₅ on InGaAs₂", "family": "amorphous insulators on silicon, germanium and other cubic channels", "design": {"channel": "InGaAs2", "host": "Al", "guest": "Sc", "share": 0.4, "nitrogen": 0}, "what": "one periodic stack of amorphous Al₀.₆Sc₀.₄O₁.₅ and InGaAs₂(001), with two interfaces", "formula": "Al38Ga24In24Sc26As40O108", "method": "A stack is periodic, with two abrupt interfaces on InGaAs₂(001), and has no native oxide, interlayer, hydrogen or fixed charge. Both of the channel's faces end in Ga and In. The insulator has just enough extra anions to take the electrons of the faces' cut bonds. The channel is an unstrained, ordered cell of eight atoms, and not a random alloy. The insulator was melted and quenched between the faces by the learned potential PET-MAD, with every mass set to 25 u, under restraints that keep the channel whole, its back bonds free of anions, the anions apart and the film unpolarised. Then r²SCAN relaxed it for up to about eight steps at one k-point, with the channel's inner planes held, and lined up the two sides by the potentials at their atoms. The insulator's edges are medians over 6 cells of the glass alone, which PET-MAD quenched and r²SCAN relaxed. They are from PBE0 with 1/ε∞ of exact exchange, in one snapshot of PET-MAD's zero-point and 300 K vibrations. The channel's edges are HSE06's at r²SCAN's lattice, with the valence edge raised as spin–orbit coupling raises r²SCAN's. The code is our DFT code, but for the channel's lattice and spin–orbit shift and the glass's ε∞, which are VASP's.", "check_against_measurements": {"summary": "This method failed its check, against internal photoemission from one group on 12 channels and photoemission from seven groups on silicon. Between channels, a change in the insulator's conduction edge over the channel's valence edge was 0.68 eV off (root mean square), where 0.5 was allowed and predicting no change gives 0.70. A change of insulator was 0.69 eV off for electrons, against 0.64, and 0.87 for holes, against 0.92. Without silica, both were about twice as far off as predicting no change. Against internal photoemission, the conduction edges of insulators other than silica lay 0.5 eV too low on silicon, on average, and 0.5 eV too high on germanium. Barriers for holes were 0.7 eV too high on average, and Al₂O₃'s and HfO₂'s on silicon 0.9 to 2.3 eV too high. Nine of the alloy channels weren't compared, SiGe among them. The channel's gap, which the barrier for electrons subtracts, is unchecked, as are the density, the permittivity and the bonds.", "properties": {}}, "caveats": ["The potential feels no long-range field, and it sets where the ions near the interface end up, and so the interface's dipole. Melting eight pairs again in r²SCAN moved their mean barriers by up to 0.7 eV, and the standard errors leave that out.", "A stack has a gap if r²SCAN gives it over 0.3 eV at its one k-point. The others are averaged in, and the mean is unsound if they are the majority.", "By our own rule, a cell is partly crystallised if its cations' strongest Bragg peak is over half a perfect crystal's. Glassy ones have 0.15 to 0.4 of it, and some lie between.", "The hybrid's gaps of these glasses can miss those of real films by about 2 eV either way. Silica's is 9.9 eV against a measured 8.9 (Afanas'ev and Stesmans, 2000)."], "against_photoemission": "This very pair wasn't compared. In the check's Al₂O₃ on InGaAs₂, the insulator's conduction edge over the channel's valence edge is 0.27 eV below one group's measured value, and the barrier for holes is 1.33 eV above what follows from that group's gap of the insulator. This design may miss by another amount.", "this_stack": {"electron_barrier_ev": 2.582, "hole_barrier_ev": 3.413, "r2scan_gap_at_one_k_point_ev": 1.393}, "mean_of_all_stacks": {"electron_barrier_ev": 2.915, "hole_barrier_ev": 3.08, "percent_with_a_gap": 100.0}, "partly_crystallised": false, "strongest_bragg_peak_of_the_cations": 0.152, "mean_atom_of_the_channel_faces": {"bonds_to_insulator_anions": 2.438, "bonds_to_insulator_cations": 0.188, "bonds_along_the_face": 0.0, "share_with_under_four_bonds": 0.062}, "largest_force_left_ev_angstrom": 0.029, "quench_ps": 14.1, "structure_from_learned_potential": {"lattice_angstrom": [[11.782, 0.0, 0.0], [0.0, 11.782, 0.0], [0.0, 0.0, 32.288]], "sites_fractional": [["Ga", 0.0078, 0.0135, 0.4485], ["In", 0.2503, 0.2328, 0.461], ["Ga", 0.9837, 0.4734, 0.4583], ["In", 0.215, 0.7135, 0.464], ["Ga", 0.5413, 0.0401, 0.458], ["In", 0.7438, 0.2655, 0.4551], ["Ga", 0.4706, 0.4885, 0.4617], ["In", 0.8077, 0.8043, 0.4586], ["As", 0.1175, 0.3647, 0.4107], ["As", 0.3934, 0.1266, 0.4124], ["As", 0.123, 0.8704, 0.4112], ["As", 0.38, 0.6303, 0.4138], ["As", 0.6042, 0.3855, 0.4117], ["As", 0.8764, 0.1322, 0.4085], ["As", 0.6293, 0.8831, 0.4155], ["As", 0.8924, 0.6316, 0.4144], ["Ga", 0.001, 0.251, 0.3647], ["In", 0.255, 0.0002, 0.3659], ["Ga", 0.0036, 0.7508, 0.3649], ["In", 0.2493, 0.4986, 0.3666], ["Ga", 0.5013, 0.2543, 0.365], ["In", 0.7506, 0.0015, 0.3637], ["Ga", 0.5004, 0.7517, 0.3674], ["In", 0.7505, 0.5068, 0.3672], ["As", 0.1151, 0.125, 0.3193], ["As", 0.385, 0.375, 0.3193], ["As", 0.1151, 0.625, 0.3193], ["As", 0.385, 0.875, 0.3193], ["As", 0.6151, 0.125, 0.3193], ["As", 0.885, 0.375, 0.3193], ["As", 0.6151, 0.625, 0.3193], ["As", 0.885, 0.875, 0.3193], ["Ga", 0.0, 0.0, 0.2737], ["In", 0.25, 0.25, 0.2737], ["Ga", 0.0, 0.5, 0.2737], ["In", 0.25, 0.75, 0.2737], ["Ga", 0.5, 0.0, 0.2737], ["In", 0.75, 0.25, 0.2737], ["Ga", 0.5, 0.5, 0.2737], ["In", 0.75, 0.75, 0.2737], ["As", 0.1151, 0.375, 0.2281], ["As", 0.385, 0.125, 0.2281], ["As", 0.1151, 0.875, 0.2281], ["As", 0.385, 0.625, 0.2281], ["As", 0.6151, 0.375, 0.2281], ["As", 0.885, 0.125, 0.2281], ["As", 0.6151, 0.875, 0.2281], ["As", 0.885, 0.625, 0.2281], ["Ga", 0.0, 0.25, 0.1824], ["In", 0.25, 0.0, 0.1824], ["Ga", 0.0, 0.75, 0.1824], ["In", 0.25, 0.5, 0.1824], ["Ga", 0.5, 0.25, 0.1824], ["In", 0.75, 0.0, 0.1824], ["Ga", 0.5, 0.75, 0.1824], ["In", 0.75, 0.5, 0.1824], ["As", 0.1151, 0.125, 0.1368], ["As", 0.385, 0.375, 0.1368], ["As", 0.1151, 0.625, 0.1368], ["As", 0.385, 0.875, 0.1368], ["As", 0.6151, 0.125, 0.1368], ["As", 0.885, 0.375, 0.1368], ["As", 0.6151, 0.625, 0.1368], ["As", 0.885, 0.875, 0.1368], ["Ga", 0.9958, 0.0006, 0.0894], ["In", 0.2416, 0.2579, 0.0932], ["Ga", 0.9977, 0.5039, 0.092], ["In", 0.2386, 0.7634, 0.0887], ["Ga", 0.5045, 0.9953, 0.0915], ["In", 0.7473, 0.2562, 0.0919], ["Ga", 0.5109, 0.4915, 0.094], ["In", 0.745, 0.7605, 0.087], ["As", 0.1113, 0.3818, 0.0459], ["As", 0.38, 0.1281, 0.0513], ["As", 0.1053, 0.8831, 0.0365], ["As", 0.3759, 0.6086, 0.053], ["As", 0.6056, 0.3653, 0.045], ["As", 0.8744, 0.1264, 0.0449], ["As", 0.5933, 0.8718, 0.0394], ["As", 0.8977, 0.6337, 0.0442], ["Ga", 0.0017, 0.2475, 0.0034], ["In", 0.2293, 0.0458, 0.0008], ["Ga", 0.0099, 0.7365, 0.9878], ["In", 0.2821, 0.4682, 0.0002], ["Ga", 0.4449, 0.2235, 0.989], ["In", 0.7017, 0.0352, 0.0022], ["Ga", 0.4898, 0.6545, 0.9948], ["In", 0.7457, 0.5038, 0.0114], ["O", 0.5642, 0.4446, 0.8255], ["Al", 0.1519, 0.5872, 0.8271], ["O", 0.247, 0.5716, 0.7846], ["O", 0.3046, 0.6188, 0.5084], ["O", 0.7366, 0.549, 0.7703], ["O", 0.2064, 0.9903, 0.7561], ["O", 0.2744, 0.4862, 0.6449], ["O", 0.6421, 0.727, 0.723], ["Sc", 0.5381, 0.9326, 0.6674], ["O", 0.7464, 0.6914, 0.6018], ["O", 0.8682, 0.1179, 0.6256], ["O", 0.3865, 0.173, 0.8356], ["O", 0.1942, 0.3839, 0.9536], ["Al", 0.6693, 0.7485, 0.8533], ["Al", 0.6083, 0.4609, 0.5507], ["O", 0.5216, 0.3328, 0.5597], ["Al", 0.6059, 0.6497, 0.6796], ["O", 0.7397, 0.3338, 0.7139], ["Al", 0.9632, 0.4038, 0.6519], ["Al", 0.4186, 0.0456, 0.5431], ["Al", 0.4647, 0.8826, 0.8899], ["O", 0.8435, 0.3294, 0.6352], ["O", 0.6344, 0.1687, 0.848], ["Al", 0.5856, 0.854, 0.5305], ["O", 0.7196, 0.7974, 0.5153], ["Sc", 0.8998, 0.1295, 0.9212], ["Al", 0.1004, 0.2982, 0.7253], ["Sc", 0.2564, 0.3174, 0.6585], ["O", 0.9333, 0.9743, 0.8861], ["Al", 0.8596, 0.3778, 0.9189], ["Sc", 0.1436, 0.5945, 0.709], ["O", 0.7733, 0.3954, 0.8674], ["O", 0.1134, 0.5439, 0.4866], ["O", 0.7714, 0.2817, 0.7931], ["O", 0.4983, 0.957, 0.5074], ["O", 0.3511, 0.3961, 0.4829], ["O", 0.5014, 0.5431, 0.6753], ["Sc", 0.2413, 0.1197, 0.7945], ["Al", 0.3687, 0.594, 0.6592], ["Sc", 0.8704, 0.9584, 0.7369], ["Al", 0.4436, 0.2861, 0.7386], ["Al", 0.9917, 0.6928, 0.7649], ["O", 0.8976, 0.3467, 0.477], ["Sc", 0.0555, 0.2139, 0.526], ["O", 0.3497, 0.4332, 0.8875], ["O", 0.7542, 0.4694, 0.5713], ["O", 0.2724, 0.8723, 0.691], ["Al", 0.6158, 0.2223, 0.5382], ["O", 0.6869, 0.7792, 0.8013], ["O", 0.6403, 0.6492, 0.9845], ["O", 0.8695, 0.9269, 0.5809], ["Sc", 0.7557, 0.2009, 0.6694], ["O", 0.9191, 0.5443, 0.6364], ["Al", 0.5091, 0.088, 0.8411], ["O", 0.9822, 0.5667, 0.7352], ["O", 0.9192, 0.9914, 0.7916], ["O", 0.4299, 0.3763, 0.9742], ["O", 0.7665, 0.2311, 0.9108], ["Al", 0.7666, 0.2477, 0.8458], ["Al", 0.7761, 0.5454, 0.6177], ["Sc", 0.2651, 0.6956, 0.9264], ["O", 0.5004, 0.9889, 0.8016], ["O", 0.9072, 0.1812, 0.8549], ["O", 0.168, 0.2034, 0.6927], ["O", 0.8974, 0.7694, 0.9491], ["O", 0.5598, 0.7632, 0.6474], ["O", 0.9539, 0.9469, 0.6847], ["O", 0.1929, 0.6174, 0.8777], ["O", 0.9128, 0.5369, 0.511], ["O", 0.356, 0.834, 0.9193], ["O", 0.7765, 0.1083, 0.7238], ["O", 0.738, 0.1813, 0.5671], ["O", 0.9797, 0.4383, 0.8886], ["O", 0.5802, 0.544, 0.9134], ["Al", 0.9693, 0.0425, 0.8374], ["Sc", 0.0181, 0.8824, 0.5414], ["O", 0.2856, 0.4637, 0.5633], ["O", 0.3033, 0.2175, 0.6051], ["Al", 0.5919, 0.7171, 0.5966], ["O", 0.9319, 0.3072, 0.5545], ["O", 0.1258, 0.6832, 0.6566], ["O", 0.1436, 0.2668, 0.7775], ["O", 0.3196, 0.1624, 0.9565], ["Sc", 0.5245, 0.8176, 0.7796], ["O", 0.1219, 0.7456, 0.7469], ["O", 0.3497, 0.7929, 0.7712], ["Sc", 0.2624, 0.0514, 0.6956], ["O", 0.091, 0.5862, 0.5756], ["O", 0.1603, 0.4317, 0.8299], ["Al", 0.0255, 0.6289, 0.5269], ["Al", 0.2376, 0.4765, 0.5083], ["O", 0.7309, 0.6084, 0.8628], ["Al", 0.711, 0.2215, 0.7511], ["O", 0.8716, 0.7723, 0.7525], ["Al", 0.7944, 0.7986, 0.5653], ["O", 0.341, 0.6902, 0.6171], ["Sc", 0.6052, 0.1833, 0.9126], ["O", 0.0129, 0.6398, 0.817], ["O", 0.0988, 0.7591, 0.5108], ["Al", 0.6422, 0.4732, 0.8707], ["Sc", 0.7271, 0.6422, 0.9309], ["O", 0.0961, 0.3835, 0.6278], ["O", 0.367, 0.3543, 0.7821], ["O", 0.6422, 0.062, 0.648], ["O", 0.5817, 0.1534, 0.9731], ["Sc", 0.3544, 0.3016, 0.5488], ["O", 0.1483, 0.2659, 0.8891], ["O", 0.7042, 0.5355, 0.6666], ["O", 0.5423, 0.3368, 0.898], ["Al", 0.3583, 0.6461, 0.7601], ["Sc", 0.4061, 0.6159, 0.5568], ["O", 0.3881, 0.5894, 0.9537], ["O", 0.0878, 0.0922, 0.5688], ["O", 0.5113, 0.0223, 0.8905], ["O", 0.5301, 0.1146, 0.5714], ["Sc", 0.7285, 0.0301, 0.5951], ["O", 0.1053, 0.104, 0.8314], ["O", 0.5651, 0.1886, 0.7515], ["O", 0.5252, 0.7918, 0.8542], ["O", 0.315, 0.6345, 0.7085], ["Al", 0.7438, 0.6999, 0.7601], ["Sc", 0.0043, 0.6868, 0.6152], ["Al", 0.8464, 0.8848, 0.9189], ["O", 0.364, 0.1376, 0.7454], ["Sc", 0.8657, 0.4287, 0.7491], ["O", 0.4988, 0.7564, 0.5541], ["Al", 0.2296, 0.4115, 0.779], ["O", 0.1794, 0.3237, 0.518], ["O", 0.7293, 0.8074, 0.8984], ["O", 0.1001, 0.1508, 0.9707], ["O", 0.0975, 0.1176, 0.4771], ["O", 0.4041, 0.2853, 0.6842], ["O", 0.143, 0.6839, 0.9665], ["O", 0.4169, 0.0475, 0.6623], ["O", 0.4977, 0.6275, 0.776], ["Sc", 0.1729, 0.4406, 0.8956], ["Al", 0.8407, 0.4094, 0.5268], ["Al", 0.1965, 0.2368, 0.9397], ["O", 0.8007, 0.0075, 0.9477], ["Al", 0.4905, 0.059, 0.7532], ["O", 0.5459, 0.4093, 0.7366], ["Sc", 0.0541, 0.2799, 0.8358], ["O", 0.6105, 0.2932, 0.6524], ["Sc", 0.2289, 0.8203, 0.6345], ["Al", 0.8553, 0.2404, 0.5926], ["O", 0.1734, 0.0197, 0.6412], ["Sc", 0.4902, 0.1826, 0.6342], ["Al", 0.459, 0.454, 0.9265], ["O", 0.534, 0.9352, 0.7278], ["Sc", 0.8964, 0.5152, 0.8426], ["O", 0.8003, 0.4927, 0.9473], ["O", 0.6972, 0.3506, 0.5144], ["Sc", 0.4287, 0.3409, 0.8441], ["O", 0.1879, 0.4222, 0.7248], ["O", 0.9262, 0.9241, 0.4872], ["O", 0.5291, 0.5342, 0.5116], ["O", 0.9728, 0.3505, 0.7048], ["Sc", 0.998, 0.9936, 0.6307], ["O", 0.9311, 0.2833, 0.9538], ["O", 0.0777, 0.8471, 0.6022], ["O", 0.6526, 0.8793, 0.5804], ["O", 0.352, 0.1586, 0.5162], ["Al", 0.2228, 0.0818, 0.5949], ["Al", 0.2311, 0.8476, 0.7429], ["O", 0.3173, 0.9819, 0.5745], ["Al", 0.5853, 0.5054, 0.7763], ["O", 0.9478, 0.4047, 0.8023], ["Al", 0.613, 0.416, 0.6853], ["Al", 0.1792, 0.4901, 0.6021], ["O", 0.9289, 0.7307, 0.5552], ["O", 0.5554, 0.5676, 0.5892], ["O", 0.6229, 0.1503, 0.4877]]}, "structure_after_r2scan": {"lattice_angstrom": [[11.782, 0.0, 0.0], [0.0, 11.782, 0.0], [0.0, 0.0, 32.288]], "sites_fractional": [["Ga", 0.0071, 0.0073, 0.4474], ["In", 0.2485, 0.2261, 0.4591], ["Ga", 0.982, 0.4667, 0.4576], ["In", 0.2141, 0.7059, 0.4636], ["Ga", 0.5404, 0.0319, 0.4567], ["In", 0.7411, 0.2583, 0.4539], ["Ga", 0.468, 0.4816, 0.4608], ["In", 0.8085, 0.8, 0.458], ["As", 0.1164, 0.3602, 0.41], ["As", 0.3944, 0.1226, 0.4115], ["As", 0.123, 0.8648, 0.411], ["As", 0.3804, 0.6285, 0.4137], ["As", 0.6026, 0.3811, 0.4111], ["As", 0.8763, 0.1278, 0.4082], ["As", 0.6284, 0.8763, 0.4149], ["As", 0.8931, 0.6285, 0.4142], ["Ga", 0.9989, 0.2484, 0.3642], ["In", 0.2532, 0.9982, 0.3661], ["Ga", 0.0021, 0.7491, 0.3646], ["In", 0.2483, 0.4973, 0.3668], ["Ga", 0.5002, 0.2518, 0.3645], ["In", 0.7485, 0.9987, 0.3636], ["Ga", 0.4993, 0.7493, 0.3668], ["In", 0.7493, 0.5051, 0.3676], ["As", 0.1151, 0.125, 0.3193], ["As", 0.385, 0.375, 0.3193], ["As", 0.1151, 0.625, 0.3193], ["As", 0.385, 0.875, 0.3193], ["As", 0.6151, 0.125, 0.3193], ["As", 0.885, 0.375, 0.3193], ["As", 0.6151, 0.625, 0.3193], ["As", 0.885, 0.875, 0.3193], ["Ga", 0.0, 0.0, 0.2737], ["In", 0.25, 0.25, 0.2737], ["Ga", 0.0, 0.5, 0.2737], ["In", 0.25, 0.75, 0.2737], ["Ga", 0.5, 0.0, 0.2737], ["In", 0.75, 0.25, 0.2737], ["Ga", 0.5, 0.5, 0.2737], ["In", 0.75, 0.75, 0.2737], ["As", 0.1151, 0.375, 0.2281], ["As", 0.385, 0.125, 0.2281], ["As", 0.1151, 0.875, 0.2281], ["As", 0.385, 0.625, 0.2281], ["As", 0.6151, 0.375, 0.2281], ["As", 0.885, 0.125, 0.2281], ["As", 0.6151, 0.875, 0.2281], ["As", 0.885, 0.625, 0.2281], ["Ga", 0.0, 0.25, 0.1824], ["In", 0.25, 0.0, 0.1824], ["Ga", 0.0, 0.75, 0.1824], ["In", 0.25, 0.5, 0.1824], ["Ga", 0.5, 0.25, 0.1824], ["In", 0.75, 0.0, 0.1824], ["Ga", 0.5, 0.75, 0.1824], ["In", 0.75, 0.5, 0.1824], ["As", 0.1151, 0.125, 0.1368], ["As", 0.385, 0.375, 0.1368], ["As", 0.1151, 0.625, 0.1368], ["As", 0.385, 0.875, 0.1368], ["As", 0.6151, 0.125, 0.1368], ["As", 0.885, 0.375, 0.1368], ["As", 0.6151, 0.625, 0.1368], ["As", 0.885, 0.875, 0.1368], ["Ga", 0.9956, 1.0, 0.0893], ["In", 0.2425, 0.2564, 0.0928], ["Ga", 0.9979, 0.5024, 0.0917], ["In", 0.2401, 0.7614, 0.0886], ["Ga", 0.505, 0.9942, 0.0912], ["In", 0.7468, 0.2559, 0.0915], ["Ga", 0.5102, 0.4918, 0.093], ["In", 0.745, 0.7588, 0.0872], ["As", 0.1086, 0.3768, 0.0448], ["As", 0.3783, 0.1236, 0.0509], ["As", 0.1027, 0.877, 0.0368], ["As", 0.373, 0.6049, 0.0513], ["As", 0.6022, 0.3616, 0.0442], ["As", 0.8723, 0.1226, 0.0445], ["As", 0.5916, 0.8666, 0.0397], ["As", 0.8943, 0.6294, 0.0437], ["Ga", 1.0, 0.2406, 0.0023], ["In", 0.2267, 0.037, 0.0009], ["Ga", 0.0069, 0.729, 0.9877], ["In", 0.2795, 0.4577, 0.9992], ["Ga", 0.441, 0.2112, 0.9873], ["In", 0.7012, 0.0281, 0.0021], ["Ga", 0.4831, 0.6426, 0.9918], ["In", 0.7423, 0.4992, 0.0103], ["O", 0.5611, 0.4313, 0.8241], ["Al", 0.1501, 0.5738, 0.8261], ["O", 0.2455, 0.5581, 0.7835], ["O", 0.3049, 0.6086, 0.5072], ["O", 0.7342, 0.5372, 0.769], ["O", 0.2052, 0.9778, 0.7547], ["O", 0.2759, 0.4725, 0.6432], ["O", 0.6421, 0.7169, 0.7213], ["Sc", 0.5352, 0.9211, 0.6651], ["O", 0.7457, 0.6806, 0.6007], ["O", 0.8665, 0.1063, 0.6243], ["O", 0.3856, 0.157, 0.8338], ["O", 0.1907, 0.3716, 0.9523], ["Al", 0.6669, 0.7383, 0.8518], ["Al", 0.6079, 0.4491, 0.5497], ["O", 0.5199, 0.3218, 0.5589], ["Al", 0.6041, 0.638, 0.6785], ["O", 0.739, 0.3208, 0.7131], ["Al", 0.9615, 0.3926, 0.6504], ["Al", 0.4161, 0.0359, 0.5412], ["Al", 0.4642, 0.8683, 0.8905], ["O", 0.8423, 0.3173, 0.6341], ["O", 0.6329, 0.154, 0.8473], ["Al", 0.5843, 0.8444, 0.5294], ["O", 0.7197, 0.7909, 0.5143], ["Sc", 0.8981, 0.12, 0.921], ["Al", 0.0992, 0.2861, 0.7237], ["Sc", 0.255, 0.3043, 0.6563], ["O", 0.9325, 0.9646, 0.8859], ["Al", 0.8559, 0.3681, 0.9179], ["Sc", 0.1414, 0.5812, 0.708], ["O", 0.7693, 0.3842, 0.8661], ["O", 0.1127, 0.5372, 0.4855], ["O", 0.7681, 0.2683, 0.7926], ["O", 0.4975, 0.9478, 0.506], ["O", 0.3486, 0.3879, 0.4813], ["O", 0.5001, 0.5308, 0.6745], ["Sc", 0.2397, 0.1076, 0.7932], ["Al", 0.3678, 0.581, 0.6582], ["Sc", 0.8689, 0.9467, 0.7364], ["Al", 0.4415, 0.2729, 0.737], ["Al", 0.9902, 0.6806, 0.7638], ["O", 0.8943, 0.3403, 0.4752], ["Sc", 0.0552, 0.2037, 0.5247], ["O", 0.3461, 0.417, 0.8856], ["O", 0.7536, 0.4584, 0.5705], ["O", 0.2697, 0.86, 0.6896], ["Al", 0.6141, 0.2119, 0.5371], ["O", 0.6835, 0.7679, 0.7996], ["O", 0.6339, 0.6395, 0.9822], ["O", 0.8681, 0.9153, 0.5805], ["Sc", 0.7545, 0.1885, 0.6685], ["O", 0.9166, 0.5329, 0.6352], ["Al", 0.5083, 0.0723, 0.8403], ["O", 0.9797, 0.5551, 0.734], ["O", 0.9163, 0.9803, 0.7913], ["O", 0.4255, 0.3637, 0.9727], ["O", 0.7649, 0.2213, 0.9094], ["Al", 0.7639, 0.2354, 0.8454], ["Al", 0.7736, 0.5344, 0.6168], ["Sc", 0.2602, 0.6842, 0.9257], ["O", 0.5011, 0.9755, 0.7999], ["O", 0.9049, 0.1698, 0.8539], ["O", 0.1669, 0.1916, 0.6912], ["O", 0.8958, 0.764, 0.9493], ["O", 0.5574, 0.7507, 0.6461], ["O", 0.9528, 0.9361, 0.6843], ["O", 0.1899, 0.6034, 0.8769], ["O", 0.9126, 0.5273, 0.5107], ["O", 0.3571, 0.8192, 0.9205], ["O", 0.775, 0.0958, 0.7231], ["O", 0.7353, 0.1701, 0.5664], ["O", 0.9758, 0.4259, 0.8867], ["O", 0.5751, 0.5296, 0.9119], ["Al", 0.9669, 0.0313, 0.8371], ["Sc", 0.0175, 0.8744, 0.5406], ["O", 0.2839, 0.4539, 0.562], ["O", 0.3005, 0.2051, 0.6031], ["Al", 0.5911, 0.706, 0.5953], ["O", 0.9293, 0.2945, 0.5529], ["O", 0.1239, 0.6675, 0.655], ["O", 0.1417, 0.2548, 0.7758], ["O", 0.3156, 0.1502, 0.9551], ["Sc", 0.5227, 0.8062, 0.7769], ["O", 0.1202, 0.7329, 0.7455], ["O", 0.348, 0.78, 0.7695], ["Sc", 0.2612, 0.0389, 0.694], ["O", 0.0903, 0.577, 0.5746], ["O", 0.1573, 0.4187, 0.8284], ["Al", 0.0249, 0.6203, 0.526], ["Al", 0.2358, 0.4678, 0.5071], ["O", 0.7257, 0.597, 0.8612], ["Al", 0.7091, 0.2091, 0.7504], ["O", 0.8701, 0.7603, 0.7517], ["Al", 0.7933, 0.7881, 0.5643], ["O", 0.3391, 0.6773, 0.6162], ["Sc", 0.6042, 0.1696, 0.9119], ["O", 0.0112, 0.6262, 0.8156], ["O", 0.0981, 0.7511, 0.5104], ["Al", 0.6383, 0.4609, 0.8693], ["Sc", 0.721, 0.6313, 0.929], ["O", 0.0948, 0.3746, 0.6267], ["O", 0.3643, 0.3394, 0.7805], ["O", 0.6404, 0.0502, 0.6469], ["O", 0.5782, 0.1413, 0.9719], ["Sc", 0.3521, 0.2916, 0.547], ["O", 0.1438, 0.2535, 0.8879], ["O", 0.7029, 0.5236, 0.6658], ["O", 0.5389, 0.3222, 0.8964], ["Al", 0.3563, 0.633, 0.7588], ["Sc", 0.4061, 0.6035, 0.5555], ["O", 0.3817, 0.5741, 0.9515], ["O", 0.0861, 0.0771, 0.5666], ["O", 0.5093, 0.008, 0.8897], ["O", 0.5271, 0.1043, 0.5699], ["Sc", 0.7277, 0.0187, 0.5941], ["O", 0.1025, 0.0923, 0.8297], ["O", 0.5633, 0.176, 0.7497], ["O", 0.5233, 0.7796, 0.8541], ["O", 0.3125, 0.6219, 0.7072], ["Al", 0.742, 0.6883, 0.7588], ["Sc", 0.0007, 0.6755, 0.6138], ["Al", 0.8437, 0.8761, 0.9184], ["O", 0.3624, 0.1246, 0.7435], ["Sc", 0.8639, 0.4169, 0.7475], ["O", 0.4994, 0.7443, 0.5524], ["Al", 0.2273, 0.3982, 0.7778], ["O", 0.1773, 0.315, 0.517], ["O", 0.7297, 0.7962, 0.8966], ["O", 0.0959, 0.141, 0.9701], ["O", 0.0972, 0.1124, 0.4752], ["O", 0.4022, 0.2722, 0.6827], ["O", 0.1385, 0.6744, 0.9657], ["O", 0.4143, 0.0355, 0.6597], ["O", 0.4961, 0.6143, 0.774], ["Sc", 0.1691, 0.4276, 0.8947], ["Al", 0.8396, 0.3997, 0.5257], ["Al", 0.1925, 0.2246, 0.9385], ["O", 0.7954, 0.9999, 0.9463], ["Al", 0.489, 0.0467, 0.7519], ["O", 0.5446, 0.3956, 0.7353], ["Sc", 0.0504, 0.2677, 0.8343], ["O", 0.6098, 0.2811, 0.6514], ["Sc", 0.2258, 0.8041, 0.6336], ["Al", 0.8534, 0.2289, 0.5913], ["O", 0.1713, 0.0096, 0.6398], ["Sc", 0.4893, 0.1713, 0.6323], ["Al", 0.454, 0.4398, 0.9249], ["O", 0.5292, 0.9232, 0.7256], ["Sc", 0.8923, 0.5031, 0.8411], ["O", 0.7975, 0.4849, 0.9458], ["O", 0.6956, 0.3406, 0.5137], ["Sc", 0.4268, 0.3255, 0.8428], ["O", 0.186, 0.4104, 0.7236], ["O", 0.9263, 0.9191, 0.4867], ["O", 0.5275, 0.5227, 0.5111], ["O", 0.9716, 0.3386, 0.7033], ["Sc", 0.9966, 0.9819, 0.6299], ["O", 0.9277, 0.275, 0.9529], ["O", 0.0754, 0.8348, 0.602], ["O", 0.6501, 0.8684, 0.5799], ["O", 0.3502, 0.1495, 0.5144], ["Al", 0.2208, 0.069, 0.5932], ["Al", 0.2292, 0.8352, 0.7415], ["O", 0.3149, 0.9707, 0.5721], ["Al", 0.5831, 0.492, 0.775], ["O", 0.9447, 0.3926, 0.8008], ["Al", 0.6106, 0.4041, 0.6842], ["Al", 0.1787, 0.4809, 0.6011], ["O", 0.9278, 0.7214, 0.5539], ["O", 0.5556, 0.5562, 0.5883], ["O", 0.6215, 0.1419, 0.4864]]}, "definitions": "The barrier for holes is the channel's valence edge less the insulator's, and that for electrons is the insulator's conduction edge less the channel's. By our own rule, the glass's valence edge passes over one filled level for every 20 anions, which in oxides usually puts it 0.2 to 0.7 eV under the highest, and with nitrogen can put it further. Its conduction edge passes over up to as many empty levels that are spread over fewer than ten atoms.", "run_times": ["r²SCAN and HSE06 on the channel's crystal in our DFT code (8 atoms): 279 s on 16 vCPUs (AMD EPYC).", "melt, quench and vibrations of the glass with PET-MAD, 6 runs (120 atoms): 1,468 to 2,858 s each on 4 vCPUs (AMD EPYC, Intel Xeon).", "r²SCAN relaxation of the glass in our DFT code, 6 runs (120 atoms): 139 to 681 s each on 16 vCPUs (AMD EPYC).", "levels of the glass in our DFT code, once with HSE06 and twice with dielectric-dependent PBE0, 6 runs (120 atoms): 236 to 462 s each on 16 vCPUs (AMD EPYC, Intel Xeon).", "melt and quench of the insulator on the channel with PET-MAD, 10 runs (260 atoms): 1,115 to 1,648 s each on 16 vCPUs (AMD EPYC).", "r²SCAN relaxation of the stack in our DFT code, 10 runs (260 atoms): 337 to 635 s each on 16 vCPUs (Intel Xeon)."]}